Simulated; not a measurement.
{"formula": "NbRuRhSn", "space_group": "I-4m2", "property": "orbital make-up of the electronic states", "method": {"name": "r²SCAN, with Löwdin's projections of the states", "program": "our DFT code", "known_error": "In our tests on 61 crystals, our DFT code and VASP agreed within 0.05 eV on a centre and 1 point on a share nine times in ten, but another choice of orbitals often changes a share by 10 to 60% of itself, and typically moves a centre by 0.1 eV, or by 0.3 for an early metal's d and 0.7 for a metal's p."}, "notes": ["Our DFT code projects the states on free atoms' orbitals, made orthogonal by Löwdin's method, and our own script averages over energy, so counts and shares are approximate.", "A shell's centre is the mean energy of the middle 80% of its filled states, over all its element's atoms, and its marks are the means around their 10% and 90% points. Its count includes its share of the bonds, so a formally empty shell has one too.", "Energies are from the Fermi level, and states are counted down to −12 eV, or −17 for Nb 4d, Sn 5s and Sn 5p. A shell may have gaps between its marks, so its centre is a mean and needn't be a level. Weight in a distant band can pull a mark far out, and the centre too.", "Densities of states are of both spins, and are converged to about 5%, except beside narrow peaks and in dips. Those at the Fermi level are averaged over about 0.1 eV, so beside a steep edge they take in its tail.", "The rest of the states lies in shells that aren't named, such as most elements' outer s, or in no orbital, as between the atoms. Most metals' empty p shells aren't projected on, so their neighbours' counts and shares take in part of that weight.", "These states are calculated without spin–orbit coupling, which would split Sn 5p."], "values": {"filled_shells": {"Nb 4d": {"electrons_per_atom": 4.1, "centre_eV": -3.37, "lower_mark_eV": -6.0, "upper_mark_eV": -1.1}, "Ru 4d": {"electrons_per_atom": 7.4, "centre_eV": -2.73, "lower_mark_eV": -5.0, "upper_mark_eV": -1.2}, "Rh 4d": {"electrons_per_atom": 8.3, "centre_eV": -3.25, "lower_mark_eV": -5.1, "upper_mark_eV": -1.4}, "Sn 5s": {"electrons_per_atom": 1.2, "centre_eV": -9.14, "lower_mark_eV": -10.1, "upper_mark_eV": -4.3}, "Sn 5p": {"electrons_per_atom": 2.7, "centre_eV": -4.43, "lower_mark_eV": -6.2, "upper_mark_eV": -1.5}}, "states_at_the_fermi_level_per_eV_per_atom": 0.36, "mean_states_per_eV_per_atom_in_ranges_from_the_fermi_level": {"−1.5 to 0 eV": 0.51, "−0.3 to 0 eV": 0.25, "0 to 0.3 eV": 0.75, "0 to 1.5 eV": 0.94}, "shares_at_the_fermi_level_percent": {"Nb 4d": 43, "Rh 4d": 23, "Ru 4d": 22, "Sn 5p": 8, "the rest": 4}, "states_at_the_fermi_level_per_eV_per_atom_of_its_element": {"Nb 4d": 0.62, "Ru 4d": 0.32, "Rh 4d": 0.33, "Sn 5s": 0.006, "Sn 5p": 0.11}}, "structure": {"cell": {"a": 4.17, "c": 7.396}, "sites": [["Nb", "2a", 0, 0, 0], ["Ru", "2c", 0, 0.5, 0.25], ["Rh", "2d", 0, 0.5, 0.75], ["Sn", "2b", 0, 0, 0.5]], "relaxed_in": "r²SCAN", "starting_structure": "a calculated one from the Alexandria database"}, "ground_state": {"method": "r²SCAN", "program": "our DFT code", "energy_above_hull_meV_per_atom": 41, "magnetic_order": "none"}, "notes_on_the_results": {"notes": ["Within 1.5 eV of the Fermi level the density of states, per eV and atom and averaged over about 0.1 eV, is highest (1.55) at +1.05 eV. It stays above half of that from +0.68 to +1.43 eV. Within 1.5 eV of the Fermi level it is lowest (0.24) at −0.15 eV."]}, "run_times": {"this_property": ["Our DFT code, r²SCAN single point with density of states (4 atoms, 10×10×10 k-mesh, 18×18×18 k-mesh for the density of states): 41 s on 4 vCPUs (AMD EPYC)."]}}